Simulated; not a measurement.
{"formula": "SrAg2SiSe4", "space_group": "I222", "property": "Seebeck coefficient against doping and temperature", "of": {"carriers": "holes"}, "method": {"name": "Boltzmann equation at a constant relaxation time, on r²SCAN's bands with spin–orbit coupling and without rVV10", "program": "The DFT code and BoltzTraP2 26.3.1", "known_error": "In our tests on 18 doped crystals with gaps under 1 eV in r²SCAN, it missed 76 measured coefficients by 24 μV/K in the median, and nine in ten by under 100."}, "notes": ["BoltzTraP2 interpolated the bands from 175 k-points that symmetry leaves distinct, and misses further points near the edges by about 1 meV.", "The undoped values hang on the gap, and the coefficient above all on the assumption that electrons and holes have the same relaxation time. At 300 and 600 K they hold only for a perfect crystal, since a real one's defects can outnumber so few carriers. At 300 K the coefficient can be tens of μV/K off, since the sums count no state over 18 kT from the Fermi level.", "Each mass is that of one parabolic band with as many holes and the same conductivity or Seebeck coefficient. Those are of the holes alone, and count the undoped crystal's own among them.", "The values without an axis are for grains of all orientations side by side.", "While one sign of carrier conducts, the coefficient depends on how the relaxation time changes with energy, and not on its length. The second set of values has scattering in proportion to the density of states, which in doped crystals missed measurements by more, nearly always falling short, and sometimes had the wrong sign.", "The highest power factor is sought among the dopings of 10¹⁷ to 10²¹ per cm³ that give the coefficient the carriers' own sign, and leave the Fermi level within 0.5 eV of the gap.", "Doping only moves the Fermi level in the static crystal's bands, which is crude at 10²¹ per cm³. Phonon drag and polarons are left out, and whether the crystal can be so doped or so heated isn't calculated.", "The remaining notes are on the crystal's structure and ground state.", "r²SCAN+rVV10 puts Cu's and Ag's filled d levels too high, so such a compound's gap is typically 0.6 to 1.1 eV too narrow, and can close."], "caution": "Some of these results are doubtful; see the notes after them.", "structure": {"cell": {"a": 7.057, "b": 7.105, "c": 7.842}, "sites": [["Ag", "4i", 0, 0, 0.3091], ["Sr", "2b", 0.5, 0, 0], ["Si", "2d", 0, 0.5, 0], ["Se", "8k", 0.1868, 0.3097, 0.1624]], "relaxed_in": "r²SCAN+rVV10", "starting_structure": "a calculated one, made by putting other elements into a structure from the Materials Project or the Crystallography Open Database and relaxing it with the learned potential PET-OMat"}, "values": {"net_doping_per_cm3": [1e+18, 1e+19, 1e+20, 1e+21], "seebeck_coefficient_microvolt_per_K": {"300 K": [366, 180, 53, null], "600 K": [448, 264, 101, null], "900 K": [183, 308, 140, null]}, "seebeck_coefficient_with_scattering_by_density_of_states_microvolt_per_K": {"300 K": [315, 137, 29, null], "600 K": [389, 213, 61, null], "900 K": [41, 248, 91, null]}, "seebeck_coefficient_by_axis_microvolt_per_K": {"a": {"300 K": [366, 179, 53, null], "600 K": [446, 263, 100, null], "900 K": [155, 307, 140, null]}, "b": {"300 K": [367, 180, 54, null], "600 K": [451, 264, 102, null], "900 K": [231, 311, 140, null]}, "c": {"300 K": [365, 179, 53, null], "600 K": [447, 263, 101, null], "900 K": [164, 308, 141, null]}}, "conductivity_over_relaxation_time_1e18_per_ohm_m_s": {"300 K": [0.079, 0.78, 7.0, null], "600 K": [0.076, 0.74, 6.8, null], "900 K": [0.14, 0.71, 6.6, null]}, "conductivity_over_relaxation_time_by_axis_1e18_per_ohm_m_s": {"a": {"300 K": [0.11, 1.1, 9.6, null], "600 K": [0.1, 1.0, 9.3, null], "900 K": [0.2, 0.97, 8.9, null]}, "b": {"300 K": [0.086, 0.85, 7.8, null], "600 K": [0.083, 0.82, 7.6, null], "900 K": [0.15, 0.79, 7.3, null]}, "c": {"300 K": [0.043, 0.42, 3.8, null], "600 K": [0.041, 0.4, 3.7, null], "900 K": [0.077, 0.38, 3.5, null]}}, "undoped_seebeck_coefficient_microvolt_per_K": {"300 K": -205, "600 K": -106, "900 K": -69}, "undoped_seebeck_coefficient_with_scattering_by_density_of_states_microvolt_per_K": {"300 K": -486, "600 K": -260, "900 K": -170}, "undoped_seebeck_coefficient_by_axis_microvolt_per_K": {"a": {"300 K": -256, "600 K": -143, "900 K": -101}, "b": {"300 K": -103, "600 K": -37, "900 K": -8}, "c": {"300 K": -248, "600 K": -129, "900 K": -92}}, "undoped_conductivity_over_relaxation_time_1e18_per_ohm_m_s": {"300 K": 2.5e-05, "600 K": 0.013, "900 K": 0.13}, "undoped_conductivity_over_relaxation_time_by_axis_1e18_per_ohm_m_s": {"a": {"300 K": 3.7e-05, "600 K": 0.019, "900 K": 0.19}, "b": {"300 K": 2.5e-05, "600 K": 0.012, "900 K": 0.13}, "c": {"300 K": 1.4e-05, "600 K": 0.0072, "900 K": 0.073}}, "undoped_carriers_of_each_sign_per_cm3": {"300 K": 130000000000000.0, "600 K": 6.8e+16, "900 K": 7.5e+17}, "fermi_level_below_the_valence_band_top_eV": {"300 K": [-0.04, 0.03, 0.2, null], "600 K": [-0.15, -0.02, 0.18, null], "900 K": [-0.24, -0.08, 0.16, null]}, "conductivity_mass_in_electron_masses": {"300 K": [0.36, 0.36, 0.4, null], "600 K": [0.38, 0.38, 0.41, null], "900 K": [0.4, 0.4, 0.43, null]}, "seebeck_mass_in_electron_masses": {"300 K": [0.37, 0.37, 0.39, null], "600 K": [0.38, 0.38, 0.39, null], "900 K": [0.39, 0.39, 0.4, null]}, "highest_power_factor_over_relaxation_time_1e10_W_per_m_K2_s": {"300 K": 2.7, "600 K": 7.3, "900 K": 13}, "doping_at_that_power_factor_per_cm3": {"300 K": 2e+19, "600 K": 6e+19, "900 K": 1e+20}, "seebeck_coefficient_at_that_power_factor_microvolt_per_K": {"300 K": 129, "600 K": 135, "900 K": 138}, "gap_of_these_bands_eV": 0.54}, "ground_state": {"method": "r²SCAN+rVV10", "program": "dft", "energy_above_hull_meV_per_atom": 0, "magnetic_order": "none"}, "notes_on_the_results": {"notes": ["The undoped crystal's own electrons and holes change the coefficient by 10 μV/K or more up to 10¹⁸ per cm³ at 900 K, and the second set's often at heavier doping and lower temperature too. Those values hang on the gap, and on giving electrons and holes the same relaxation time. r²SCAN usually makes a gap too narrow. HSE06 gives these bands a gap of 0.97 eV.", "The bands have a gap of 0.54 eV, against a gap of 0.54 eV without spin–orbit coupling.", "Within 0.3 eV of their top, the valence bands have maxima at the zone-boundary point k = (0, 0, 1) (one valley). Here k is in the reciprocal axes of the conventional cell. Valleys with a barrier of under 15 meV between them count as one.", "A null Seebeck coefficient at one doping is where the Fermi level would lie over 0.5 eV beyond the gap, which wasn't calculated."]}, "run_times": {"this_property": ["r²SCAN single point, 2 runs (8 atoms): 8 s (4×4×4 k-mesh) and 16 s (192 k-points) on 4 vCPUs (AMD EPYC).", "r²SCAN single point with band energies, 2 runs (8 atoms, 108 k-points): 11 s (bands at 8 k-points) and 35 s (bands at 102 k-points) on 4 vCPUs (AMD EPYC).", "r²SCAN+SOC single point with band energies, 4 runs (8 atoms, 108 k-points): from 20 s (bands at 25 k-points) to 34 s (bands at 82 k-points) on 16 vCPUs (Intel Xeon), summing to 1.8 min.", "BoltzTraP2, band interpolation and Boltzmann transport (8 atoms, 6 bands, 175 irreducible k-points): 7 s on 4 vCPUs (AMD EPYC).", "BoltzTraP2, band interpolation and search for valleys (8 atoms, 6 bands, 175 irreducible k-points): 6 s on 4 vCPUs (AMD EPYC).", "Together these used 34 vCPU-minutes."]}}